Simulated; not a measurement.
{"formula": "Ti3NbIr2", "space_group": "Cmmm", "property": "Bader charges", "method": {"name": "r²SCAN, with Bader's analysis of the density", "program": "our DFT code", "known_error": "In our tests on over 100 crystals, our DFT code's and VASP's mean charges of an element differed by 0.01 e in the median, and by about 0.3 e at most, in perchlorates, where our DFT code's match a calculation with all the electrons."}, "notes": ["Sites are numbered by element in the order of the structure's list, and are given only where an element's atoms differ by 0.05 e or more.", "A Bader charge is not an oxidation state: in a salt it's usually smaller, and in an alloy it also counts how the atoms share the space.", "Our own script averages the atoms' charges, and gives any maximum of the density on a bond between two like atoms of a non-metal or metalloid to those atoms.", "Electrons between the atoms, as in an electride, count as an atom's unless the density has a maximum there.", "The values leave out spin–orbit coupling."], "structure": {"cell": {"a": 4.464, "b": 13.468, "c": 3.065}, "sites": [["Ti", "2a", 0, 0, 0], ["Ti", "4i", 0, 0.3316, 0], ["Nb", "2c", 0.5, 0, 0.5], ["Ir", "4j", 0, 0.1685, 0.5]], "relaxed_in": "r²SCAN", "starting_structure": "a calculated one from the Alexandria database"}, "values": {"mean_charges_e": {"Ti": 1.32, "Nb": -0.27, "Ir": -1.85}, "charges_of_unlike_sites_e": {"Ti1": 1.19, "Ti2": 1.38}, "mean_basin_volumes_Å3": {"Ti": 9.7, "Nb": 18.1, "Ir": 22.5}}, "ground_state": {"method": "r²SCAN", "program": "our DFT code", "energy_above_hull_meV_per_atom": 3, "magnetic_order": "none"}, "run_times": {"this_property": ["Our DFT code, r²SCAN single point with Bader charges (6 atoms, 972 k-points): 23 s on 4 vCPUs (AMD EPYC)."]}}